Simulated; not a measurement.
{"formula": "CaNiSn2", "space_group": "P2_1/m", "property": "Bader charges", "method": {"name": "r²SCAN, with Bader's analysis of the density", "program": "our DFT code", "known_error": "In our tests on over 100 crystals, our DFT code's and VASP's mean charges of an element differed by 0.01 e in the median, and by about 0.3 e at most, in perchlorates, where our DFT code's match a calculation with all the electrons."}, "notes": ["Sites are numbered by element in the order of the structure's list, and are given only where an element's atoms differ by 0.05 e or more.", "A Bader charge is not an oxidation state: in a salt it's usually smaller, and in an alloy it also counts how the atoms share the space.", "Our own script averages the atoms' charges, and gives any maximum of the density on a bond between two like atoms of a non-metal or metalloid to those atoms.", "Electrons between the atoms, as in an electride, count as an atom's unless the density has a maximum there.", "The values leave out spin–orbit coupling."], "structure": {"cell": {"a": 4.441, "b": 4.426, "c": 9.584, "beta": 103.27}, "sites": [["Ca", "2e", 0.1126, 0.25, 0.2226], ["Ni", "2e", 0.3204, 0.25, 0.6418], ["Sn", "2e", 0.4505, 0.25, 0.9064], ["Sn", "2e", 0.7493, 0.25, 0.4984]], "relaxed_in": "r²SCAN", "starting_structure": "a calculated one from the Alexandria database"}, "values": {"mean_charges_e": {"Ca": 1.41, "Ni": -0.68, "Sn": -0.37}, "charges_of_unlike_sites_e": {"Sn1": -0.67, "Sn2": -0.06}, "mean_basin_volumes_Å3": {"Ca": 15.1, "Ni": 18.1, "Sn": 29.3}}, "ground_state": {"method": "r²SCAN", "program": "our DFT code", "energy_above_hull_meV_per_atom": 10, "magnetic_order": "none"}, "notes_on_the_results": {"notes": ["The remaining notes are on the crystal's structure and ground state.", "The crystal's structure is within 0.1 Å of space group Cmcm."]}, "run_times": {"this_property": ["Our DFT code, r²SCAN single point with Bader charges (8 atoms, 504 k-points): 18 s on 16 vCPUs (Intel Xeon)."]}}